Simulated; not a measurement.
{"property": "core-level binding energies and their shifts (XPS)", "surface": "dried amorphous SiO₂, with strained, exposed Si and 1.4 free OH per nm²", "species": "SiH(NMe2)3 (tris(dimethylamino)silane), after a reaction on the surface. It is split into C4H13N2Si (bonded to the surface's O) and C2H6N (bonded to the surface's Si). Within the adsorbate 1 Si–N bond opened. Within the slab 1 Si–O bond opened.", "structure_from": "r²SCAN+rVV10 in our DFT code relaxed it, after a search with a learned potential. That search was for the whole adsorbate and met this product on the way, so other products may lie lower, and the barrier to it wasn't calculated.", "series": ["Core levels of the products of the adsorption of the dimethylaminosilanes on dried amorphous SiO₂, with strained, exposed Si and 1.4 free OH per nm², changing the number of amino groups", "Core levels of the products of the adsorption of SiH(NMe2)3 on amorphous SiO₂, changing how the surface is ended"], "slab": "The slab was cut from a glass that the learned potential PET-MAD-S 1.6 quenched from the melt, and that r²SCAN+rVV10 relaxed to zero stress. Its lower part is held, and the cut bonds there are capped with H or OH. That potential chose which silanols to condense, and annealed the top, and r²SCAN+rVV10 then chose among several forms. Here its cell has 58 O, 30 Si, 27 H, 6 C and 3 N in all, on 1.45 nm², which makes 0.69 of the added species per nm². This is one patch of 1.5 nm² of one glass, whose sites differ from each other and from other patches'. It has strained small rings, and hollows about 5 Å deep. Its two silanols are a vicinal pair, with no hydrogen bond. One top Si is strongly flattened, and may be unusually reactive. The clean face is metastable, as a rearranged form of a slab of 95 atoms lies about 2.4 eV lower in r²SCAN+rVV10.", "definition": "A binding energy is the energy that takes one electron out of that atom's core shell, with the other electrons relaxed and the nuclei held, as in the main line of an X-ray photoelectron spectrum (XPS). It counts from the clean face's vacuum level, with the substrate's own lines held where they are on the clean face, as spectra are aligned in practice. A measured spectrum counts from the sample's Fermi level, and so lies several eV lower, so it's the distances between the lines here, the substrate's included, that compare with one. A shift is this line less the other, so that a positive one is a higher binding energy. Its initial-state part is the change in the depth of the shell's Kohn–Sham level without a hole, and its final-state part is the rest, which is negative where the hole is better screened. Satellites, multiplets and vibrations are left out.", "method": "Plane-wave PAW DFT in VASP 6.6.1, in r²SCAN, HSE06 and PBEsol, all on that one structure, with a cutoff of 450 eV, real-space projectors, Gaussian smearing of 0.05 eV, the Γ point, and the Coulomb kernel cut off across the vacuum. The PAW files are O, Si_GW, H, C and N_GW. Each energy is the difference of two self-consistent total energies, with and without the hole (ΔSCF). The hole is spherical and has no spin, and the rest of the core is frozen. The runs have no spin. The electron leaves the slab. Our own classical correction turns the thin slab, with a hole in every cell, into a thick solid with one hole. It treats the hole as a charge in a layered dielectric (after Komsa and Pasquarello, Phys. Rev. Lett. 110, 095505, 2013), whose permittivity is the slab's own answer to a field in r²SCAN. With a hole the bands' fillings are held, with few or no empty bands, so VASP's warnings of too few bands and of their order are expected. The energy is minimised until a step gains under 3 meV, or for at most 16 steps (twice, if those still gain over 30), in PBEsol from the ground state's orbitals, and then in each other functional from the last one's. That aims at the state which grows out of the ground state, though where the hole pulls an empty level down, electrons can drift into it. Charges are Bader's, from critic2, and count the hole's own. They're only a rough guide to a shift, since a hole makes its atom's basin swell, and the border between two atoms of one element moves easily. So a species' gain of Bader electrons overstates what the hole draws from the slab, most of all where its atom is bonded to the surface. A bond here is a distance within about 0.4 Å of the sum of two covalent radii. For H that is 0.3 Å, so a line's fragment may be named without an H that bridges to the surface.", "scale": "The calculation gives only differences, so each functional is made to match one measured line of each element, which no shift depends on: Si 2p3/2 at 107.1 eV in SiH4 gas (our estimate from the 107.3 eV that Ozaki et al., 2016 give for Si 2p, which we take for the doublet's centre); N 1s at 405.52 eV in NH3 gas (as given by Jana and Herbert, 2023); C 1s at 290.84 eV in CH4 gas (as given by Wang and Chong, 2025); O 1s at 539.9 eV in H2O gas (as given by Ozaki et al., 2016).", "known_errors": "Our lab check was on OH, water and small molecules on oxides, half of them on TiO₂. r²SCAN missed 14 measured shifts between two lines of one element in one sample by 0.30 eV on average, or 11% of their mean size (HSE06 by 0.31 eV and PBEsol by 0.29 eV), and by 1.1 at most, and had the right sign in 14 of the 14 of 0.2 eV or more. It missed 4 distances between lines of unlike elements by 0.34 eV on average, or 0.16% (HSE06 by 0.26 eV and PBEsol by 0.53 eV), and by 0.5 at most. That met our own marks. It had no case like this one, with such a species on this sort of substrate, so these values' errors may be larger. On the molecules by which we chose the PAW files, r²SCAN's shifts differed on average from those of all-electron PySCF, whose whole core relaxes, by 0.18 eV for Si (7%; 6 molecules; 0.11 eV in the final-state part alone), 0.04 eV for N (1%; 8 molecules; 0.02 eV in the final-state part alone), 0.05 eV for C (1%; 10 molecules; 0.03 eV in the final-state part alone) and 0.03 eV for O (2%; 8 molecules; 0.05 eV in the final-state part alone). In tests on a few insulators and semiconductors, a line moved by 0.03 eV on average and 0.16 at most with the holes twice as far apart, at the same coverage (21 holes, in PBEsol); by 0.03 eV on average and 0.10 at most with a thicker slab (9 holes, in PBEsol); by 0.01 eV on average and 0.08 at most with a finer k-mesh (15 holes, in PBEsol); by 0.03 eV on average and 0.13 at most with a cutoff of 600 eV and exact projectors (9 holes, in r²SCAN). Between our thin slabs of one compound, the distance of the substrate's own lines from each other varies by up to about 0.4 eV (0.7 in SrTiO₃). No shift of a surface species from a free molecule was checked against measurements, and such a one also has the error of the face's vacuum level. The lines are for this coverage, and include the field of the species in the other cells. In three PBEsol tests outside metals, a quarter of the coverage moved a line by 0.14 to 0.37 eV, or 14 to 27% of the species' change to the vacuum level. A line also depends on its structure: bonds 0.02 Å shorter moved one molecule's Hf 4f by 0.22 eV.", "substrate": {"about": "Its own lines are of a hole on one atom near the clean slab's middle, which is only 5 Å under its outermost atoms, moved by their initial-state shifts to the mean of that element's atoms there.", "binding_energy_eV": {"Si 2p3/2": {"r²SCAN": 108.81, "HSE06": 108.85, "PBEsol": 108.57}, "O 1s": {"r²SCAN": 538.17, "HSE06": 538.16, "PBEsol": 538.18}}, "standard_deviation_of_those_atoms'_levels_in_r²SCAN_eV": {"Si": 0.18, "O": 0.16}, "electronic_permittivity_in_the_slab's_middle_in_r²SCAN": 2.3, "change_of_the_vacuum_level_from_the_clean_face's_in_r²SCAN_eV": -0.73}, "lines": [{"line": "Si 2p3/2", "atom": "Si1", "which_is": "Si in C4H13N2Si, bonded to H and 2 N, and to O of the surface", "atoms_like_it_with_itself": 1, "bond_lengths_ang": {"H": [1.48], "N": [1.71, 1.74], "surface O": [1.64]}, "height_over_the_clean_face's_outermost_heavy_atom_ang": 0.6, "binding_energy_eV": {"r²SCAN": 107.13, "HSE06": 107.18, "PBEsol": 107.0}, "shifts": [{"from": "the substrate's own line", "eV": {"r²SCAN": -1.68, "HSE06": -1.68, "PBEsol": -1.57}, "initial-state_part_in_r²SCAN_eV": -1.44, "final-state_part_in_r²SCAN_eV": -0.24}, {"from": "free SiH(NMe2)3's Si bonded to H and 3 N", "eV": {"r²SCAN": 0.97, "HSE06": 0.97, "PBEsol": 0.91}, "initial-state_part_in_r²SCAN_eV": 1.47, "final-state_part_in_r²SCAN_eV": -0.5}], "in_r²SCAN": {"bader_charge_without_and_with_the_hole_e": [3.02, 2.83], "species'_gain_of_bader_electrons_with_the_hole": 0.22, "correction_for_the_hole's_images_already_included_eV": 2.41}}, {"line": "N 1s", "atom": "N2", "which_is": "N in C2H6N, bonded to 2 C, and to Si of the surface", "atoms_like_it_with_itself": 1, "bond_lengths_ang": {"C": [1.45, 1.45], "surface Si": [1.69]}, "height_over_the_clean_face's_outermost_heavy_atom_ang": 0.0, "binding_energy_eV": {"r²SCAN": 404.48, "HSE06": 404.53, "PBEsol": 404.62}, "shifts": [{"from": "free SiH(NMe2)3's N bonded to 2 C and Si", "eV": {"r²SCAN": 0.74, "HSE06": 0.74, "PBEsol": 0.71}, "initial-state_part_in_r²SCAN_eV": 1.31, "final-state_part_in_r²SCAN_eV": -0.57}], "in_r²SCAN": {"bader_charge_without_and_with_the_hole_e": [-1.59, -1.34], "species'_gain_of_bader_electrons_with_the_hole": 0.17, "correction_for_the_hole's_images_already_included_eV": 2.33}}, {"line": "C 1s", "atom": "C3", "which_is": "C in C4H13N2Si, bonded to 3 H and N", "atoms_like_it_with_itself": 4, "bond_lengths_ang": {"H": [1.09, 1.1, 1.1], "N": [1.45]}, "height_over_the_clean_face's_outermost_heavy_atom_ang": 2.2, "binding_energy_eV": {"r²SCAN": 291.32, "HSE06": 291.35, "PBEsol": 291.27}, "shifts": [{"from": "free SiH(NMe2)3's C bonded to 3 H and N", "eV": {"r²SCAN": 0.19, "HSE06": 0.21, "PBEsol": 0.16}, "initial-state_part_in_r²SCAN_eV": 0.83, "final-state_part_in_r²SCAN_eV": -0.64}], "in_r²SCAN": {"bader_charge_without_and_with_the_hole_e": [0.37, -0.76], "species'_gain_of_bader_electrons_with_the_hole": 0.09, "range_of_the_like_atoms'_initial-state_shifts_from_this_one_eV": [-0.11, 0.06], "correction_for_the_hole's_images_already_included_eV": 2.52}}, {"line": "N 1s", "atom": "N4", "which_is": "N in C4H13N2Si, bonded to 2 C and Si", "atoms_like_it_with_itself": 2, "bond_lengths_ang": {"C": [1.45, 1.45], "Si": [1.71]}, "height_over_the_clean_face's_outermost_heavy_atom_ang": 1.9, "binding_energy_eV": {"r²SCAN": 404.14, "HSE06": 404.18, "PBEsol": 404.27}, "shifts": [{"from": "free SiH(NMe2)3's N bonded to 2 C and Si", "eV": {"r²SCAN": 0.4, "HSE06": 0.39, "PBEsol": 0.36}, "initial-state_part_in_r²SCAN_eV": 0.96, "final-state_part_in_r²SCAN_eV": -0.56}], "in_r²SCAN": {"bader_charge_without_and_with_the_hole_e": [-1.57, -1.34], "species'_gain_of_bader_electrons_with_the_hole": 0.1, "range_of_the_like_atoms'_initial-state_shifts_from_this_one_eV": [0.0, 0.32], "correction_for_the_hole's_images_already_included_eV": 2.5}}, {"line": "C 1s", "atom": "C5", "which_is": "C in C2H6N, bonded to 3 H and N", "atoms_like_it_with_itself": 2, "bond_lengths_ang": {"H": [1.09, 1.1, 1.1], "N": [1.45]}, "height_over_the_clean_face's_outermost_heavy_atom_ang": 0.5, "binding_energy_eV": {"r²SCAN": 291.55, "HSE06": 291.59, "PBEsol": 291.49}, "shifts": [{"from": "free SiH(NMe2)3's C bonded to 3 H and N", "eV": {"r²SCAN": 0.42, "HSE06": 0.45, "PBEsol": 0.38}, "initial-state_part_in_r²SCAN_eV": 1.05, "final-state_part_in_r²SCAN_eV": -0.63}], "in_r²SCAN": {"bader_charge_without_and_with_the_hole_e": [0.34, -0.75], "species'_gain_of_bader_electrons_with_the_hole": 0.1, "range_of_the_like_atoms'_initial-state_shifts_from_this_one_eV": [0.0, 0.24], "correction_for_the_hole's_images_already_included_eV": 2.36}}, {"line": "Si 2p3/2", "atom": "Si6", "which_is": "surface Si bonded to 3 O, and to N of the species", "atoms_like_it_with_itself": 1, "bond_lengths_ang": {"O": [1.63, 1.63, 1.64], "species N": [1.69]}, "height_over_the_clean_face's_outermost_heavy_atom_ang": -1.4, "binding_energy_eV": {"r²SCAN": 108.34, "HSE06": 108.4, "PBEsol": 108.13}, "shifts": [{"from": "the substrate's own line", "eV": {"r²SCAN": -0.47, "HSE06": -0.45, "PBEsol": -0.44}, "initial-state_part_in_r²SCAN_eV": -0.34, "final-state_part_in_r²SCAN_eV": -0.13}], "in_r²SCAN": {"bader_charge_without_and_with_the_hole_e": [3.2, 3.39], "correction_for_the_hole's_images_already_included_eV": 2.25}}, {"line": "O 1s", "atom": "O7", "which_is": "surface O bonded to Si, and to Si of the species", "atoms_like_it_with_itself": 1, "bond_lengths_ang": {"Si": [1.61], "species Si": [1.64]}, "height_over_the_clean_face's_outermost_heavy_atom_ang": -0.9, "binding_energy_eV": {"r²SCAN": 537.62, "HSE06": 537.57, "PBEsol": 537.61}, "shifts": [{"from": "the substrate's own line", "eV": {"r²SCAN": -0.55, "HSE06": -0.59, "PBEsol": -0.56}, "initial-state_part_in_r²SCAN_eV": -0.32, "final-state_part_in_r²SCAN_eV": -0.23}], "in_r²SCAN": {"bader_charge_without_and_with_the_hole_e": [-1.62, -0.92], "correction_for_the_hole's_images_already_included_eV": 2.31}}], "agreement_of_the_functionals": {"shifts_whose_sign_they_agree_on": 8, "shifts_whose_sign_they_disagree_on": 0, "their_mean_span": "0.05 eV, or 8% of the shifts' mean size"}, "clean_face's_top_atoms'_binding_energies_in_r²SCAN_eV": ["O bonded to H and Si, 0.3 Å deep: 538.64", "Si bonded to 4 O, 1.1 Å deep: 109.34", "O bonded to 2 Si, 1.6 Å deep: 537.91"], "structure": {"about": "In Å, with z along the outward normal. The atoms with lines are numbered, and the rest of the species and the slab's nearest atoms follow.", "cell_ang": [[12.048, 0.0, 0.0], [-0.184, 12.041, 0.0], [0.0, 0.0, 24.0]], "atoms": ["Si1 0.00 0.00 0.00", "N2 3.41 2.69 -0.54", "C3 0.74 2.10 1.64", "N4 -0.23 1.09 1.29", "C5 4.38 1.70 -0.10", "Si6 2.57 2.65 -2.00", "O7 -0.56 0.56 -1.44", "H 1.46 -0.22 -0.11", "C 3.43 3.90 0.26", "H 3.19 3.69 1.31", "H 2.70 4.62 -0.11", "H 4.43 4.37 0.25", "H 4.24 0.77 -0.64", "H 4.23 1.49 0.97", "H 5.41 2.05 -0.24", "C -0.58 -2.03 1.67", "N -0.81 -1.51 0.32", "C -2.17 -1.77 -0.14", "H 0.46 -1.85 1.97", "H -0.75 -3.11 1.68", "H -1.24 -1.57 2.41", "H -2.40 -2.83 -0.01", "H -2.25 -1.55 -1.21", "H -2.93 -1.19 0.40", "C -1.56 1.37 1.81", "H 1.71 1.85 1.20", "H 0.85 2.18 2.73", "H 0.46 3.10 1.26", "H -1.95 2.33 1.44", "H -2.26 0.59 1.52", "H -1.54 1.42 2.91", "Si -1.68 1.57 -2.00", "O 3.11 3.74 -3.07", "O 1.04 3.16 -1.75", "O 2.75 1.14 -2.61", "H -0.24 -3.06 -0.58", "H 4.24 6.05 -0.80", "O -0.31 -4.02 -0.76", "O -3.35 -0.86 -3.45", "O -3.13 0.96 -1.53", "O -1.65 1.47 -3.65", "O -1.44 3.10 -1.42", "O 4.49 6.97 -0.76", "Si -4.18 0.13 -2.46", "O 4.67 -0.76 -3.02", "O 0.23 5.63 -1.33", "Si 2.81 4.20 -4.59", "Si 3.78 0.42 -3.66", "O -1.15 -2.40 -3.91", "O 6.79 -0.79 -1.60", "O 0.45 0.02 -4.34", "Si -0.24 4.15 -1.89", "Si 5.56 -1.77 -2.12", "O 4.73 1.59 -4.21", "Si -2.55 -1.83 -4.48"]}, "run_times": ["the ground state of a slab in VASP, in PBEsol and then r²SCAN and then HSE06, with its answer to a field (124 atoms): 854 s on 16 vCPUs (AMD EPYC).", "a core hole of a slab in VASP, in PBEsol and then r²SCAN and then HSE06, 7 runs (124 atoms): 450 to 790 s each on 16 vCPUs (AMD EPYC, Intel Xeon)."]}